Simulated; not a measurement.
{"formula": "CuHg2AlSe4", "space_group": "I-4", "property": "Seebeck coefficient against doping and temperature", "of": {"carriers": "electrons"}, "method": {"name": "Boltzmann equation at a constant relaxation time, on r²SCAN's bands with spin–orbit coupling and without rVV10", "program": "The DFT code and BoltzTraP2 26.3.1", "known_error": "In our tests on six undoped semimetals at 300 K, it had the wrong sign in four, and missed the measured coefficients by 9 to 177 μV/K. In later tests with the DFT code on ScAs and WSi₂, whose bands overlap by over 1 eV, it had the right signs, and missed their small coefficients by up to 7 μV/K. In our tests on 18 doped crystals with gaps under 1 eV in r²SCAN, it missed 76 measured coefficients by 24 μV/K in the median, and nine in ten by under 100."}, "notes": ["BoltzTraP2 interpolated the bands from 180 k-points that symmetry leaves distinct, and misses further points near the edges by about 2 meV.", "The undoped values hang on the gap, and the coefficient above all on the assumption that electrons and holes have the same relaxation time.", "Each mass is that of one parabolic band with as many electrons and the same conductivity or Seebeck coefficient. Those are of the electrons alone, and count the undoped crystal's own among them.", "The values without an axis are for grains of all orientations side by side.", "While one sign of carrier conducts, the coefficient depends on how the relaxation time changes with energy, and not on its length. The second set of values has scattering in proportion to the density of states, which in doped crystals missed measurements by more, nearly always falling short, and sometimes had the wrong sign.", "Doping only moves the Fermi level in the static crystal's bands, which is crude at 10²¹ per cm³. Phonon drag and polarons are left out, and whether the crystal can be so doped or so heated isn't calculated.", "The remaining notes are on the crystal's structure and ground state.", "r²SCAN+rVV10 puts Cu's and Ag's filled d levels too high, so such a compound's gap is typically 0.6 to 1.1 eV too narrow, and can close."], "caution": "Some of these results are doubtful; see the notes after them.", "values": {"net_doping_per_cm3": [1e+18, 1e+19, 1e+20, 1e+21], "seebeck_coefficient_microvolt_per_K": {"300 K": [-119, -47, null, null], "600 K": [-120, -92, null, null], "900 K": [-94, -107, null, null]}, "seebeck_coefficient_with_scattering_by_density_of_states_microvolt_per_K": {"300 K": [-48, -4, null, null], "600 K": [-66, -17, null, null], "900 K": [-51, -31, null, null]}, "seebeck_coefficient_by_axis_microvolt_per_K": {"a": {"300 K": [-118, -47, null, null], "600 K": [-121, -92, null, null], "900 K": [-95, -108, null, null]}, "c": {"300 K": [-120, -47, null, null], "600 K": [-119, -92, null, null], "900 K": [-91, -106, null, null]}}, "conductivity_over_relaxation_time_1e18_per_ohm_m_s": {"300 K": [0.47, 2.6, null, null], "600 K": [0.87, 2.5, null, null], "900 K": [2.0, 2.8, null, null]}, "conductivity_over_relaxation_time_by_axis_1e18_per_ohm_m_s": {"a": {"300 K": [0.5, 2.8, null, null], "600 K": [0.91, 2.6, null, null], "900 K": [2.1, 3.0, null, null]}, "c": {"300 K": [0.41, 2.4, null, null], "600 K": [0.77, 2.2, null, null], "900 K": [1.8, 2.5, null, null]}}, "undoped_seebeck_coefficient_microvolt_per_K": {"300 K": -195, "600 K": -113, "900 K": -90}, "undoped_seebeck_coefficient_with_scattering_by_density_of_states_microvolt_per_K": {"300 K": -167, "600 K": -77, "900 K": -53}, "undoped_seebeck_coefficient_by_axis_microvolt_per_K": {"a": {"300 K": -196, "600 K": -114, "900 K": -91}, "c": {"300 K": -192, "600 K": -110, "900 K": -87}}, "undoped_conductivity_over_relaxation_time_1e18_per_ohm_m_s": {"300 K": 0.088, "600 K": 0.75, "900 K": 1.9}, "undoped_conductivity_over_relaxation_time_by_axis_1e18_per_ohm_m_s": {"a": {"300 K": 0.094, "600 K": 0.79, "900 K": 2.0}, "c": {"300 K": 0.077, "600 K": 0.66, "900 K": 1.7}}, "undoped_carriers_of_each_sign_per_cm3": {"300 K": 1.5e+17, "600 K": 2e+18, "900 K": 7.5e+18}, "fermi_level_above_the_conduction_band_bottom_eV": {"300 K": [0.07, 0.25, null, null], "600 K": [0.1, 0.23, null, null], "900 K": [0.17, 0.23, null, null]}, "conductivity_mass_in_electron_masses": {"300 K": [0.061, 0.11, null, null], "600 K": [0.085, 0.11, null, null], "900 K": [0.12, 0.13, null, null]}, "seebeck_mass_in_electron_masses": {"300 K": [0.045, 0.074, null, null], "600 K": [0.06, 0.078, null, null], "900 K": [0.081, 0.089, null, null]}, "highest_power_factor_over_relaxation_time_1e10_W_per_m_K2_s": {"300 K": 0.66, "600 K": 2.2, "900 K": 4.5}, "doping_at_that_power_factor_per_cm3": {"300 K": 1e+18, "600 K": 2e+19, "900 K": 5e+19}, "seebeck_coefficient_at_that_power_factor_microvolt_per_K": {"300 K": -107, "600 K": -76, "900 K": -75}, "with_a_coefficient_of_at_least_100_microvolt_per_K": {"highest_power_factor_over_relaxation_time_1e10_W_per_m_K2_s": {"600 K": 2.1, "900 K": 4.1}, "doping_at_that_power_factor_per_cm3": {"600 K": 8e+18, "900 K": 2e+19}, "seebeck_coefficient_at_that_power_factor_microvolt_per_K": {"600 K": -101, "900 K": -100}}, "gap_of_these_bands_eV": 0.14}, "structure": {"cell": {"a": 5.887, "c": 11.466}, "sites": [["Cu", "2a", 0, 0, 0], ["Hg", "2b", 0, 0, 0.5], ["Hg", "2c", 0, 0.5, 0.25], ["Al", "2d", 0, 0.5, 0.75], ["Se", "8g", 0.21, 0.2506, 0.8758]], "relaxed_in": "r²SCAN+rVV10", "starting_structure": "a calculated one from the Alexandria database"}, "ground_state": {"method": "r²SCAN+rVV10", "program": "dft", "energy_above_hull_meV_per_atom": 7, "magnetic_order": "none"}, "notes_on_the_results": {"notes": ["The undoped crystal's own electrons and holes change the coefficient by 10 μV/K or more up to 10¹⁸ per cm³ at 600 K and up to 10¹⁹ at 900 K, and the second set's often at heavier doping and lower temperature too. Those values hang on the gap, and on giving electrons and holes the same relaxation time. r²SCAN usually makes a gap too narrow. HSE06 gives these bands a gap of 0.82 eV.", "The bands have a gap of 0.14 eV, against a gap of 0.18 eV without spin–orbit coupling. A narrow gap or an overlap can change much with the method, and these results with it.", "Within 0.3 eV of their bottom, the conduction bands have minima at Γ (one valley).", "A null Seebeck coefficient at one doping is where the Fermi level would lie over 0.5 eV beyond the gap, which wasn't calculated.", "The highest power factor is sought among the dopings of 10¹⁷ to 10²¹ per cm³ that give the coefficient the carriers' own sign, and leave the Fermi level within 0.5 eV of the gap. At 600 and 900 K its coefficient is under 100 μV/K in size, so the carriers' own conduction of heat would leave a poor thermoelectric."]}, "run_times": {"this_property": ["r²SCAN single point, 2 runs (8 atoms): 8 s (4×4×4 k-mesh) and 17 s (200 k-points) on 4 vCPUs (AMD EPYC).", "r²SCAN single point with band energies, 3 runs (8 atoms, 128 k-points): from 13 s (bands at 3 k-points) to 29 s (bands at 97 k-points) on 4 vCPUs (AMD EPYC), summing to 55 s.", "r²SCAN+SOC single point with band energies, 4 runs (8 atoms, 5×5×5 k-mesh): from 16 s (bands at 3 k-points) to 47 s (bands at 111 k-points) on 16 vCPUs (AMD EPYC), summing to 1.8 min.", "BoltzTraP2, band interpolation and Boltzmann transport (8 atoms, 10 bands, 180 irreducible k-points): 10 s on 4 vCPUs (AMD EPYC).", "BoltzTraP2, band interpolation and search for valleys (8 atoms, 10 bands, 180 irreducible k-points): 10 s on 4 vCPUs (AMD EPYC).", "Together these used 36 vCPU-minutes."]}}